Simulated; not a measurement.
{"formula": "Si3N4", "space_group": "Fd-3m", "property": "point defect", "of": {"defect": "interstitial N"}, "method": {"name": "r²SCAN supercell at one k-point, searched from several starting structures in PBEsol, relaxed in VASP, given its energies by single points in our DFT code, corrected for its size, and set against HSE06's band edges", "program": "VASP 6.6.1 for the supercells' structures, with our DFT code for their energies, our DFT code for the band edges and the permittivity, and pydefect 0.10.1 for the correction", "known_error": "This sort of defect wasn't checked systematically, but donors' levels deeper than 0.1 eV were 0.4 eV from measured ones on average, and anion vacancies' 0.6 eV; formation energies were 0.5 eV off for Schottky and Frenkel pairs, nearly all in halides, and a like calculation of neutral oxygen vacancies was 0.8 eV off. All those tests but the oxygen vacancies' had VASP's energies for the supercells, and not our DFT code's. The cells weren't relaxed again in our DFT code, which would usually change the energies only slightly. A capture's relaxation and emission peak are more sensitive to that."}, "notes": ["N₂ is taken as no richer than at 1000 K and 1 bar, and all else is at 0 K.", "The remaining notes are on the crystal's structure and ground state.", "The gap in r²SCAN is typically 20 to 30% too narrow, by our tests."], "caution": "Some of these results are doubtful; see the notes after them.", "structure": {"origin_choice": 2, "cell": {"a": 7.73}, "sites": [["Si", "8a", 0.125, 0.125, 0.125], ["Si", "16d", 0.5, 0.5, 0.5], ["N", "32e", 0.2574, 0.2574, 0.2574]], "relaxed_in": "r²SCAN", "starting_structure": "a calculated one from the Open Quantum Materials Database"}, "values": {"host_band_gap_eV": 4.75, "stable_charges": [3, 1, 0, -1], "further_charges_may_be_stable": true, "transition_levels": [{"charges": "+3/+1", "above_valence_band_eV": 1.45, "below_conduction_band_eV": 3.3}, {"charges": "+1/0", "above_valence_band_eV": 1.95, "below_conduction_band_eV": 2.8}, {"charges": "0/-1", "above_valence_band_eV": 2.61, "below_conduction_band_eV": 2.14}], "formation_energy_with_fermi_level_at_valence_band_top_eV": {"+3": 2.76, "+2": 4.57, "+1": 5.66, "0": 7.61, "-1": 10.22}, "formation_energy_with_fermi_level_in_mid_gap_eV": 7.61, "growth_for_these_energies": {"favours_the_defect": "most", "chemical_potentials_from_elements_at_0_K_eV": {"N": -1.03}, "in_equilibrium_with": ["N₂ gas at 1000 K and 1 bar"]}, "opposite_growth": {"chemical_potentials_from_elements_at_0_K_eV": {"N": -1.96}, "in_equilibrium_with": ["elemental Si"], "adds_to_formation_energy_eV": 0.93}, "unpaired_electrons": {"+3": 0, "+1": 0, "0": 1, "-1": 0}, "capture_of_a_carrier": {"charge_before": -1, "captures": "hole", "zero_phonon_line_eV": 2.61, "relaxation_energy_eV": 0.83, "mean_phonon_energy_meV": 113, "huang_rhys_factor": null, "classical_barrier_to_nonradiative_capture_eV": null, "emission_peak_if_radiative_eV": 1.78, "emission_width_at_300_K_eV": 0.73}}, "ground_state": {"method": "r²SCAN", "program": "our DFT code", "energy_above_hull_meV_per_atom": 161, "magnetic_order": "none"}, "notes_on_the_results": {"notes": ["Charges from +3 to −3 were calculated, in a supercell of 84 atoms whose images lie 9.5 Å apart. There, at one mean-value k-point, away from Γ, VASP relaxed 29 defect structures with PBEsol, and then, with r²SCAN, the best at each charge that the defect held. A relaxation stops, often at its first step in the second functional, once it is predicted to gain under 4 meV more in the first or 8 meV in the second, and that gain is counted. One that runs out of steps may have up to 50 meV left. The size correction (after Kumagai and Oba) uses a static permittivity of 12.0.", "Aligned by the mean electrostatic potential, HSE06's valence-band top lies 0.69 eV below r²SCAN's, and its conduction-band bottom 0.05 eV above r²SCAN's, whose gap is 4.02 eV with the supercell's settings. Unless it is said below, a deep level stays put while those edges move, so its depth changes by that edge's shift.", "The formation energies and levels are from single points in our DFT code with r²SCAN, at the same k-point, on the structures that VASP relaxed: the perfect cell's and the defect's at charges of +3, +2, +1, 0, −1, −2 and −3. The elements' energies are our DFT code's too, as the chemical potentials are. The structures, the spins, the orbitals that decide which states count and the relaxation that follows a capture are VASP's. So are r²SCAN's own gap and band edges above.", "The level (+3/+1) takes more than one electron at once (negative U), and there the charge +2 lies 0.36 eV higher.", "At a charge of −1, it has 1 N at 1.38 Å and 1 Si at 1.63 Å. At a charge of 0, with one unpaired electron and 65% of the atoms' spin on two N, it has 1 N at 1.33 Å. At a charge of +1, it has 1 N at 1.24 Å. At a charge of +3, it has 3 N at 1.43 to 1.51 Å and 1 Si at 1.72 Å, and one Si atom has moved 0.9 Å away from it.", "From its element at 0 K, whatever else that would form, it costs 1.03 eV less.", "At a charge of −1 the defect can capture a hole from the valence-band top, which frees 2.61 eV. The atoms then move, by 0.8 amu^½ Å in mass-weighted distance, and give 0.83 eV to phonons, so the emission peaks at 1.78 eV. Of that relaxation, 0.26 eV is the correction for the cell's size, mostly for the ions' polarisation beyond it. The motion and its forces are only those within the cell. By the forces that set off that motion, the phonons' mean energy is 113 meV. That makes the band 0.72 eV wide at half its height in the cold, and 0.73 eV at 300 K. The classical barrier to capture and the Huang–Rhys factor are too sensitive to the small forces that were left on the initial structure to be given. Any error in HSE06's gap passes into these energies. Stiff modes rule the phonons' mean energy, so a Huang–Rhys factor made from it would be a lower bound. In our tests in GaN, this method's emission peaks were 0.15 to 0.9 eV too low.", "The search stops at a charge of +3, though the defect has more electrons to lose. So a level may be missing, and the formation energy too high where the Fermi level is low.", "With the Fermi level at the valence-band top, the formation energy is 17.10 eV at a charge of −2 and 21.96 eV at −3. By these runs those charges are never stable, and in a larger cell the defect may not keep them.", "The size correction reaches 1.9 eV, so the energy at a charge of +3 is less sure. Each charge's spin was chosen at a k-point that splits degenerate levels, and in PBEsol unless another came close there, so a higher one may be the true one. Only its likeliest places were calculated, so a lower one may have been missed. Only the nearest neighbours are listed, so longer bonds may be left out. HSE06 often makes so wide a gap too narrow, by a few tenths of an eV or, in the widest, by over 2 eV, so levels may lie further from one edge or both than is given, and one just inside the true gap may be missed. The edges' error also passes into the formation energies of charged states, and of those with a shallow or localised carrier.", "The remaining notes are on the crystal's structure and ground state.", "The crystal lies 161 meV per atom above another structure of this formula, a measured one (COD 2102550) in space group P6_3/m."]}, "run_times": {"this_property": ["Our DFT code, r²SCAN single point (14 atoms, 5×5×5 k-mesh): 6 s on 4 vCPUs (AMD EPYC).", "Our DFT code, HSE06 single point with band energies (14 atoms, 4×4×4 k-mesh, bands at 1 k-point): 15 s on 16 vCPUs (AMD EPYC).", "Our DFT code, r²SCAN single point with band energies (14 atoms, 6×6×6 k-mesh, bands at 4 k-points): 5 s on 4 vCPUs (AMD EPYC).", "Our DFT code, r²SCAN DFPT Γ-point phonons, permittivity and Born charges with their ground state (14 atoms, 5×5×5 k-mesh, further k-points of its own for the field's response): 12 s on 16 vCPUs (AMD EPYC).", "pydefect, finite-size charge corrections, 35 runs: 2 to 3 s each on 4 vCPUs, summing to 74 s.", "Our DFT code, r²SCAN single point, 8 runs (1 k-point): from 13 s (85 atoms, charged cell) to 27 s (85 atoms, spin-polarised, charged cell) on 4 vCPUs (Intel Xeon), summing to 2.5 min.", "Its runs, timed or not, include those on the perfect crystal, and any on an element, but not those behind its hull of competing phases."]}}